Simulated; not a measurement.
{"formula": "Sc3MgNi", "space_group": "P2_1/m", "property": "relaxed structure and formation energy", "method": {"name": "r²SCAN", "program": "dft", "known_error": "On alloys and other crystals with few anions or none in our tests, it missed measured formation enthalpies by 0.05 eV per atom and volumes by 1.5% on average. Its competing phases and elements may have used any of our builds. Put on one zero, their energies agreed within 0.13 meV per atom in nine of ten, but about one magnetic run in fifty ended in another state."}, "notes": ["A learned potential took the relaxation's first steps, and DFT finished it. No distortion of lower symmetry was looked for, except any that an order of spins or orbitals brings, so the crystal may be unstable against one.", "The hull is built from a list of measured and predicted phases of these elements, in the same method. Most of those were relaxed by a learned potential and then loosely by DFT, which in a few left the potential's cell as it was.", "In our tests the cohesive energies of 22 transition metals missed by 0.4 eV per atom on average, and a compound carries its elements' errors in proportion.", "The states at the Fermi level are averaged over about 0.1 eV.", "A label such as Sc1 counts that element's sites, in the structure's order.", "The formation energy is relative to hcp Sc (ferromagnetic in r²SCAN, unlike the real metal; the moments lower that metal by about 40 meV per Sc atom), hcp Mg and ferromagnetic fcc Ni.", "Our list of phases has no other structure of this formula, so none was compared.", "r²SCAN can give a metal moments that are too large, or that the real one lacks, and can choose the wrong order."], "structure": {"cell": {"a": 8.112, "b": 3.453, "c": 8.549, "beta": 115.01}, "sites": [["Sc", "2e", 0.0152, 0.25, 0.1728], ["Sc", "2e", 0.6388, 0.25, 0.7739], ["Sc", "2e", 0.7871, 0.25, 0.4577], ["Mg", "2e", 0.3239, 0.25, 0.896], ["Ni", "2e", 0.3765, 0.25, 0.4424]], "relaxed_in": "r²SCAN", "before_relaxation": {"source": "a calculated one from the Alexandria database", "space_group": "P2_1/m", "cell": {"a": 8.135, "b": 3.457, "c": 8.562, "beta": 115.25}, "sites": [["Sc", "2e", 0.0158, 0.25, 0.1699], ["Sc", "2e", 0.6397, 0.25, 0.7796], ["Sc", "2e", 0.793, 0.25, 0.464], ["Mg", "2e", 0.3202, 0.25, 0.8892], ["Ni", "2e", 0.376, 0.25, 0.4408]]}}, "values": {"formation_energy_eV_per_atom": -0.141, "energy_above_hull_meV_per_atom": 84, "cohesive_energy_eV_per_atom": 3.83, "band_gap_eV": 0.0, "states_at_fermi_level_per_eV_per_atom": 0.69, "unenhanced_sommerfeld_coefficient_mJ_per_K2_per_mol_of_atoms": 1.63, "density_g_per_cm3": 3.33, "volume_Å3_per_atom": 21.7, "magnetic_order": "antiferromagnetic", "kind_of_order_is_decided_in_this_method": true, "net_moment_μB_per_formula_unit": 0.0, "dimensions_of_bonding": 3, "is_polar": false, "nearest_neighbours_Å": {"Sc–Ni": 2.49, "Sc–Mg": 3.09}, "neighbours": {"Sc1": "1 Ni at 2.86 Å, 2 Mg at 3.09 Å and 10 Sc at 3.16 to 3.63 Å", "Sc2": "3 Ni (2 at 2.49 and 1 at 2.73 Å), 3 Mg (1 at 3.14 and 2 at 3.21 Å) and 8 Sc at 3.16 to 3.61 Å", "Sc3": "2 Ni at 2.54 Å (86° apart), 2 Mg at 3.26 Å and 10 Sc at 3.35 to 3.65 Å [1 more Ni at 3.28 Å]", "Mg": "7 Sc at 3.09 to 3.26 Å and 4 Mg (2 at 3.16 and 2 at 3.45 Å)", "Ni": "6 Sc at 2.49 to 2.86 Å and 2 Ni at 2.51 Å"}, "lowest_mixture_of_other_formulas": [{"formula": "Sc9Mg5Ni4", "space_group": "P4/mmm", "share_of_atoms": 0.72, "formation_energy_eV_per_atom": -0.255, "structure_is_by_analogy": true}, {"formula": "Sc3Ni", "space_group": "Pnma", "share_of_atoms": 0.16, "formation_energy_eV_per_atom": -0.257, "structure_is_by_analogy": true}, {"formula": "Sc", "share_of_atoms": 0.12}], "energy_above_that_mixture_meV_per_atom": 84}, "run_times": {"relaxation_and_ground_state": ["The learned potential PET-OMat, first guess at the structure, which DFT may not use (10 atoms): 8 s on 4 vCPUs (AMD EPYC).", "r²SCAN single point, 2 runs (10 atoms): 20 s (48 k-points, spin-polarised) and 23 s (150 k-points, light settings) on 4 vCPUs (Intel Xeon).", "r²SCAN single point, 16 runs (spin-polarised): from 7 s (10 atoms, 168 k-points, light settings) to 67 s (20 atoms, 210 k-points) on 16 vCPUs, summing to 6.6 min.", "r²SCAN relaxation, 2 runs (spin-polarised): 43 s (10 atoms, 180 k-points, 6 steps) and 66 s (20 atoms, 96 k-points, 5 steps) on 16 vCPUs.", "r²SCAN single point with band energies (20 atoms, 210 k-points, bands at 154 k-points, spin-polarised): 46 s on 16 vCPUs (AMD EPYC).", "Together these used 2.5 vCPU-hours."]}}